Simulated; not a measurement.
{"title": "Selective deposition: Mo(C₆H₆)₂ [bis(benzene)molybdenum] on a layer of the inhibitor SiMe₃(NMe₂) [(dimethylamino)trimethylsilane] on bare Mo(110)", "layer": {"each_molecule_binds_by": "SiMe₃(NMe₂) → SiC₅H₁₄N* + ½ H₂", "molecules_in_the_full_cell": 3, "molecules_per_nm2": 2.0, "note": "The layer is taken as given here, whether or not it would form and last at a process's temperature."}, "notation": "A star marks what is bound to the surface, and an inhibitor's group is written as its formula in square brackets.", "series": [{"series": "Selective deposition: Mo(C₆H₆)₂ [bis(benzene)molybdenum] on a layer of SiMe₃(NMe₂) [(dimethylamino)trimethylsilane] on each surface", "what_changes": "the surface"}, {"series": "Selective deposition: each precursor on a layer of SiMe₃(NMe₂) [(dimethylamino)trimethylsilane] on bare Mo(110)", "what_changes": "the precursor"}, {"series": "Selective deposition: Mo(C₆H₆)₂ [bis(benzene)molybdenum] on a layer of each inhibitor on bare Mo(110)", "what_changes": "the inhibitor"}], "method": {"slab": "The slab was cut from the bulk crystal, with 4 atomic layers. The lowest 2 are held at the bulk's places. Its pattern was then repeated in a wider cell. Learned potentials proposed the layer's packing. For this record DFT relaxed all but the 44 held atoms of the slab's 151 (Mo₈₈Si₃C₁₅H₄₂N₃), in a periodic cell of 12.96 by 13.34 Å at 117° (1.54 nm²) that is 30 Å high. Those atoms and that height are the full layer's.", "dft": "Plane-wave PAW DFT, with a cutoff of 510 eV (around which the plane waves fade out), a 2×2 mesh of k-points shifted from Γ by 0.5 and 0.5 of a step, Gaussian smearing of 0.2 eV and a dipole correction. Each gas is one molecule in a box, at the same cutoff. Structures were converged on r²SCAN+rVV10's own forces, to 0.05 eV/Å, or at worst 0.1, unless a doubt says otherwise, by our optimiser, in which a learned potential only chooses the next point. Each energy is then a single point with a search for lower electronic states, magnetic ones included. The values in optB88-vdW and rev-vdW-DF2 are such single points on r²SCAN+rVV10's structures, and not those methods' own minima or saddles.", "search": "The structures were proposed by the potential PET-MAD (PET-MAD-S 1.6, learned from r²SCAN without spin), with D3(BJ) added. For binding, the whole precursor was dropped on the layer from up to 32 starts, and the lowest were briefly annealed with the layer. A reaction's own start counts as bound too, unless the potential's way in to it has a hump that would hinder it. A lower start behind such a hump is noted, or listed as a reaction if it binds by over 1.8 eV. Each search's energies count from the lowest, in DFT, of a few forms of the layer alone, among them any lower one that it had itself made. These reactions were searched, unless a note says otherwise: the sort that is fastest on the clean face and up to two others, at the roomiest places that the layer leaves, and the likeliest of a few sorts of attack on the inhibitor. For each, the precursor was lowered into the layer from up to 32 starts, held with its bonds half made, and annealed. The lowest structures were climbed to saddles, or scanned along those bonds. Where the top was low, the precursor was also drawn back out by stages, to look for a higher point on its way in. DFT then converged the best path's top and its products, but didn't follow the path between them. A saddle has a negative curvature in DFT along the reacting bonds, and may have soft unstable motions besides. Where none was reached, the top is a structure that springs held, without the springs' energy, which can lie above or below the true saddle. Where the way in has a top too, the values are for the one whose free energy at 500 K is estimated to be higher, and each rate takes whichever is higher by its own method and temperature. A second learned potential also annealed some of the best structures, and its structure is used where DFT found that clearly lower. A lower pose or path, or another reaction altogether, may exist.", "states": "All of these are r²SCAN+rVV10's, unless a key names another method. An atom's number is its place in the cell, and a bonded neighbour is any atom within about 1.3 times the sum of the covalent radii, which at a saddle can be a mere contact. Energies count from the surface before the step, with any arriving gas far away. The dipole is the whole cell's, and is positive where its positive end is on top. The room above a site is the mean distance to the inhibitors' nearest heavy atom from points 1.5, 3 and 4.5 Å above it, each counted up to 6 Å. Positions are those of the precursor and the atoms that hold it, with the vacuum along +z.", "rates": "Rates are by transition-state theory, from each named method's energies on r²SCAN+rVV10's structures, with a value for each temperature. The spread is the range of the methods' logarithms. rev-vdW-DF2 and optB88-vdW are close kin, so their agreement shows little. Gases are ideal, with their translation, rigid rotation, symmetry number and spin. Estimated vibrations come from a rule of ours, which turns a gas's rigid motions into soft vibrations and is fitted to calculated ones, so their prefactors are only typical ones. On 919 calculated states, most of them outside that fit, it misses the free energy's thermal part by 12% on average (about 13-fold in a rate at 280 °C), and by far more with bulky ligands, so it's shifted to match a like calculated state where there is one. For a bulky precursor that is bonded or reacting on an insulator's layer, that shift instead comes from fits of ours to how tightly its structure is held, made on about 4,000 calculated states. With each face left out in turn, they miss those states' thermal part by 5% on average (about threefold in a rate at 250 °C). They're less sure in the most crowded states, and at a top that is no saddle. On a conductor's layer the same fits are used, and are less sure, since they were made on insulators. They're corrected there by half of their mean miss on the clean face, for that precursor or else for others. Every site is taken to cover 0.2 nm², to match the calculated one, to ignore its neighbours and to trap each molecule that strikes it while it's empty. Desorption follows from that by detailed balance. “At once” marks a constant over kT/h, about 10¹³ s⁻¹, where this theory fails and no spread is given. A reaction's rate is how fast an unreacted site is converted for good, if that were its only reaction. A product can fall back until its by-product leaves, or until a further step uses it up, which is assumed to take a second. Only the time that a site spends unreacted is counted, so a rate can exceed that step's. An H atom that splits off an arriving molecule on a metal is assumed not to return. The rate includes the wait for a molecule, so it can't exceed the collisions, and methods that all reach that limit may still differ on the barrier. Tunnelling, other conformers and a weakly bound molecule's free gliding are left out, so the spread isn't the whole error. These are single steps on an ideal face, and not rates of growth."}, "known_errors": ["This method's transition states missed our check against measurements: r²SCAN+rVV10 put 18 of 19, mostly of small molecules on silicon and metals, lower against the gas than experiments do, and was off by 0.38 eV on average (76% of their mean size, or 3.7 decades in a rate at 250 °C), and rev-vdW-DF2 by 0.30 eV (59%). A second check judged r²SCAN+rVV10's mean errors by pass marks that we fixed beforehand. Its measurements are mostly of small molecules, and its desorptions mostly of weakly bound ones, near 200 K. The 55 free-energy barriers to desorption from metals were 22% off, mostly too high, which passes, but is no better than guessing one value for all (rev-vdW-DF2 was 30% off, mostly too low, and misses). Without Au and Ag r²SCAN+rVV10's error is 32%, which would miss. The 31 on bare oxides and graphite were 18% off, which passes (rev-vdW-DF2 was 29% off, and misses). The 20 prefactors of desorption were 1.5 decades off, mostly too high, which only just passes, but is no better than guessing one value for all. The 16 free-energy barriers to a first reaction on metals were 26% off, mostly too low, which misses (rev-vdW-DF2 was 26% off, mostly too low, and misses). The 14 free-energy barriers to a layer's decomposition on metals were 51% off, mostly too high, which misses, and is no better than guessing one value for all (rev-vdW-DF2 was 50% off, and misses). The worst was four times too high, in a perfect layer that left its fragments no free site, and 3 more layers gave no value. The 10 chances that a precursor reacts at a collision were 4.2 decades off, too high in 8, which misses, and is no better than guessing one value for all (rev-vdW-DF2 was 4.0 decades off, too high in 8, and misses). About half of those references are our estimates from the dose that saturates a face, whereas the calculation is for its best site. The 12 chances that H₂ or CH₄ reacts at a collision with a metal were 1.6 decades off, too high in 12, which passes (rev-vdW-DF2 was 1.0 decades off, too high in 10, and passes). The 43 full layers' densities were 27% off, which misses. On metals the outcome was right for 42 of 43 molecules that react on heating, and 18 of 27 that leave whole, which misses. Another 5 of its slowest cases hadn't ended. No rate was checked for a precursor of Mo, Ru or Hf, on a native oxide, or for any precursor on a layer.", "The layer is one packing in a small periodic cell, on an ideal slab, and a missing molecule repeats in every cell. A real layer has a range of gaps, and boundaries and dirt, and can spread aside to make room. A co-reactant can also change it, as by hydrolysing a silane's remaining ligands. So these numbers don't say whether a real film grows. No barrier in a layer has been checked against a measurement.", "Forty cases on layers were searched again, from another seed and with twice the effort. In r²SCAN+rVV10, 76 bound states moved by 0.06 eV on average (5% of the binding), and three were lower by 0.2 to 0.9 eV. 126 reactions' tops moved by 0.15 eV (13% of their mean distance from the gas's level): 12 were lower by 0.2 to 1.3 eV, and 14 higher by 0.2 to 1.0. So the fastest rate at 250 °C moved over a hundredfold on 17 of 75 faces. Both searches share their potentials and their rules for sites, and can miss the same path.", "Outside the rates, energies are electronic ones, extrapolated to no smearing, with no zero-point, thermal or entropy terms and no spin–orbit coupling. They hold for this slab and coverage, and the slab's size wasn't varied for this case.", "These are calculated steps on ideal slabs, and no forecast of whether or where a film grows, even where the methods agree. A rule that we built on such steps called 22 of 50 published cases of selective deposition rightly (44%), where always saying “no selectivity” gets 25."], "on_the_full_layer": {"doubts": ["Some of these results are doubtful; see the notes after them."], "the_layer_alone": {"room_above_the_roomiest_site_Å": 2.6, "work_function_eV": 2.84, "dipole_e_Å": 1.72}, "binding": {"value": {"quantity": "adsorption energy of the whole precursor, which is negative where it binds", "eV": {"r²SCAN+rVV10": -0.65, "optB88-vdW": -0.77, "rev-vdW-DF2": -0.56}, "agreement": "The slab's 3 methods with dispersion agree on the sign, and span 0.21 eV, or 32% of r²SCAN+rVV10's value."}, "held_by": "no bond or hydrogen bond, going by distances", "shortest_distances_Å": {"its C to an inhibitor's H": 2.62}, "height_of_its_Mo_above_the_undisturbed_layer's_highest_heavy_atom_Å": 2.4, "bader_charge_of_the_bound_molecule_e": 0.01}, "reactions": [{"sort": "scission of one of its C–H bonds", "equation": "Mo(C₆H₆)₂ → C₁₂H₁₁Mo* + H*, by C–H scission", "outcome": "DFT converged a saddle.", "doubts": ["Some of these results are doubtful; see the notes after them."], "values": [{"quantity": "energy of the saddle, from the layer and the gas apart", "eV": {"r²SCAN+rVV10": 0.38, "optB88-vdW": 0.54, "rev-vdW-DF2": 0.6}, "agreement": "The slab's 3 methods with dispersion agree on the sign, and span 0.22 eV, or 58% of r²SCAN+rVV10's value."}, {"quantity": "barrier, from the bound precursor to the saddle", "eV": {"r²SCAN+rVV10": 1.03, "optB88-vdW": 1.3, "rev-vdW-DF2": 1.16}, "agreement": "The slab's 3 methods with dispersion span 0.27 eV, or 26% of r²SCAN+rVV10's value."}, {"quantity": "that top less the same reaction's on the clean face, each from its own reactants apart, in its own cell and at its own best site, which needn't be the same one", "eV": {"r²SCAN+rVV10": 4.31, "optB88-vdW": 3.72, "rev-vdW-DF2": 4.11}, "agreement": "The slab's 3 methods with dispersion agree on the sign, and span 0.59 eV, or 14% of r²SCAN+rVV10's value."}, {"quantity": "reaction energy with all the products on the surface, from the layer and the gas apart", "eV": {"r²SCAN+rVV10": -0.87, "optB88-vdW": -0.69, "rev-vdW-DF2": -0.55}, "agreement": "The slab's 3 methods with dispersion agree on the sign, and span 0.32 eV, or 37% of r²SCAN+rVV10's value."}], "states": [{"state": "the reaction's top", "energy_eV": 0.38, "lengths_Å": {"C157–H163": 1.49, "H163–Mo70": 1.83, "C157–Mo70": 2.19}, "height_of_its_Mo_above_the_undisturbed_layer's_highest_heavy_atom_Å": -0.3, "bonded_neighbours_Å": {"Mo70": "H163 1.83, C157 2.19, 10 Mo at 2.66 to 3.18", "C157": "C158 1.45, C156 1.47, Mo70 2.19, Mo74 2.45, Mo152 2.58", "H163": "Mo70 1.83"}, "bader_charges_e": {"Mo70": 0.26, "C157": -0.38, "H163": -0.14}, "work_function_eV": 2.97, "dipole_e_Å": 1.61}, {"state": "the products on the surface", "energy_eV": -0.87, "lengths_Å": {"C157–H163": 2.64, "H163–Mo70": 2.0, "C157–Mo70": 2.21}, "height_of_its_Mo_above_the_undisturbed_layer's_highest_heavy_atom_Å": -0.6, "bonded_neighbours_Å": {"Mo70": "H163 2.00, C157 2.21, 10 Mo at 2.69 to 3.20", "C157": "C158 1.45, C156 1.46, Mo70 2.21, Mo74 2.28, Mo152 2.33", "H163": "Mo75 1.96, Mo80 1.96, Mo70 2.00"}, "bader_charges_e": {"Mo70": 0.38, "C157": -0.51, "H163": -0.48}, "work_function_eV": 2.98, "dipole_e_Å": 1.6}], "positions_Å": {"the reaction's top": "Mo70 3.44 5.97 12.67; Mo73 1.14 8.09 12.62; Mo74 0.77 5.41 12.74; Mo152 2.10 6.13 17.11; C153 1.43 4.20 16.27; C154 0.27 5.01 16.42; C155 0.24 6.30 15.86; C156 1.22 6.65 14.84; C157 2.36 5.77 14.57; C158 2.54 4.68 15.51; H159 1.48 3.26 16.80; H160 -0.52 4.67 17.08; H161 -0.59 6.97 16.04; H162 1.40 7.74 14.69; H163 3.46 6.75 14.33; H164 3.45 4.10 15.45; C165 1.51 6.09 19.24; C166 1.73 7.47 18.97; C167 2.94 7.89 18.41; C168 3.98 6.95 18.15; C169 3.81 5.60 18.55; C170 2.58 5.16 19.08; H171 0.56 5.75 19.64; H172 0.93 8.19 19.13; H173 3.08 8.94 18.15; H174 4.91 7.27 17.70; H175 4.60 4.88 18.36; H176 2.44 4.12 19.32"}, "notes_on_the_results": {"doubts": ["Its saddle wasn't followed down to the reactants and the products.", "The search moved inhibitors by up to 2.5 Å across the face, and the energies include that. No barrier to those moves was calculated, so the layer may block more than this shows."]}}], "not_searched": ["No attack on the inhibitor was searched, since none of the usual sorts suits it and this precursor."], "rates": {"celsius": [150, 250, 350], "gas_pressure_Pa": 10, "log10_collisions_with_a_site_per_second": [4.2, 4.2, 4.1], "the_whole_molecule": {"vibrations": "estimated", "entropy_of_adsorption_J_per_mol_K_at_250_C_and_1_bar": -163, "desorption": {"log10_prefactor_per_second_at_250_C": 16.4, "arrhenius_activation_energy_eV_at_250_C": {"r²SCAN+rVV10": 0.54, "rev-vdW-DF2": 0.44, "optB88-vdW": 0.65}, "log10_rate_constant_per_second": {"r²SCAN+rVV10": [10.0, 11.2, 12.0], "rev-vdW-DF2": [11.1, 12.2, 12.8], "optB88-vdW": [8.6, 10.1, 11.1], "spread": [2.5, 2.1, 1.7]}}, "log10_share_of_sites_taken_if_it_did_not_react": {"r²SCAN+rVV10": [-5.8, -7.1, -7.9], "rev-vdW-DF2": [-6.9, -8.0, -8.7], "optB88-vdW": [-4.4, -6.0, -7.0], "spread": [2.5, 2.0, 1.7]}}, "reactions": [{"equation": "Mo(C₆H₆)₂ → C₁₂H₁₁Mo* + H*, by C–H scission", "note": "By r²SCAN+rVV10 at 250 °C its H could return within a second, so its rate holds only if that H is carried off.", "vibrations": "estimated", "over_its_transition_state_from_the_bound_molecule": {"log10_prefactor_per_second_at_250_C": 11.1, "arrhenius_activation_energy_eV_at_250_C": {"r²SCAN+rVV10": 0.78, "rev-vdW-DF2": 0.91, "optB88-vdW": 1.06}, "log10_rate_constant_per_second": {"r²SCAN+rVV10": [1.8, 3.5, 4.7], "rev-vdW-DF2": [0.2, 2.3, 3.7], "optB88-vdW": [-1.5, 0.9, 2.5], "spread": [3.3, 2.6, 2.2]}}, "log10_reverse_rate_constant_per_second": {"r²SCAN+rVV10": [-1.8, 1.0, 2.9], "rev-vdW-DF2": [-0.7, 1.9, 3.7], "optB88-vdW": [-1.5, 1.2, 3.1], "spread": [1.1, 0.9, 0.8]}, "log10_chance_that_a_colliding_molecule_reacts_before_it_leaves": {"r²SCAN+rVV10": [-8.2, -7.7, -7.3], "rev-vdW-DF2": [-10.9, -9.9, -9.1], "optB88-vdW": [-10.1, -9.2, -8.6], "spread": [2.7, 2.2, 1.8]}, "log10_rate_per_site_per_second": {"r²SCAN+rVV10": [-4.0, -3.5, -3.2], "rev-vdW-DF2": [-6.7, -5.7, -5.0], "optB88-vdW": [-5.9, -5.1, -4.5], "spread": [2.7, 2.2, 1.8]}}]}, "notes_on_the_results": {"doubts": ["The relaxation of the free precursor ran out of steps, with a largest force of 0.07 eV/Å."]}}, "on_the_layer_with_one_molecule_missing": {"doubts": ["Some of these results are doubtful; see the notes after them."], "the_layer_alone": {"room_above_the_roomiest_site_Å": 4.4, "work_function_eV": 3.23, "dipole_e_Å": 1.4}, "binding": {"value": {"quantity": "adsorption energy of the whole precursor, which is negative where it binds", "eV": {"r²SCAN+rVV10": -3.09, "optB88-vdW": -2.75, "rev-vdW-DF2": -2.76}, "agreement": "The slab's 3 methods with dispersion agree on the sign, and span 0.34 eV, or 11% of r²SCAN+rVV10's value."}, "held_by": "bonding of its Mo to the face's Mo, bonding of its C to the face's Mo and bonding of its H to the face's Mo", "shortest_distances_Å": {"its C to the face's Mo": 2.21, "its Mo to the face's Mo": 2.58}, "height_of_its_Mo_above_the_undisturbed_layer's_highest_heavy_atom_Å": -2.7, "bader_charge_of_the_bound_molecule_e": -1.19}, "reactions": [{"sort": "scission of one of its C–H bonds", "equation": "Mo(C₆H₆)₂ → C₁₂H₁₁Mo* + H*, by C–H scission", "outcome": "DFT converged a saddle, which in the learned potential leads from the whole precursor to the products. On the way in between the inhibitors, the potential found no hump that lay above both its own top of the reaction and a level 1.1 eV under the gas.", "values": [{"quantity": "energy of the saddle, from the layer and the gas apart", "eV": {"r²SCAN+rVV10": -2.97, "optB88-vdW": -2.6, "rev-vdW-DF2": -2.65}, "agreement": "The slab's 3 methods with dispersion agree on the sign, and span 0.37 eV, or 12% of r²SCAN+rVV10's value."}, {"quantity": "barrier, from the bound precursor to the saddle", "eV": {"r²SCAN+rVV10": 0.11, "optB88-vdW": 0.15, "rev-vdW-DF2": 0.12}, "agreement": "The slab's 3 methods with dispersion span 0.04 eV, or 36% of r²SCAN+rVV10's value."}, {"quantity": "that top less the same reaction's on the clean face, each from its own reactants apart, in its own cell and at its own best site, which needn't be the same one", "eV": {"r²SCAN+rVV10": 0.96, "optB88-vdW": 0.58, "rev-vdW-DF2": 0.86}, "agreement": "The slab's 3 methods with dispersion agree on the sign, and span 0.38 eV, or 40% of r²SCAN+rVV10's value."}, {"quantity": "reaction energy with all the products on the surface, from the layer and the gas apart", "eV": {"r²SCAN+rVV10": -3.64, "optB88-vdW": -3.24, "rev-vdW-DF2": -3.26}, "agreement": "The slab's 3 methods with dispersion agree on the sign, and span 0.40 eV, or 11% of r²SCAN+rVV10's value."}], "states": [{"state": "the reaction's top", "energy_eV": -2.97, "lengths_Å": {"C136–H142": 1.47, "H142–Mo74": 1.82, "C136–Mo74": 2.29}, "height_of_its_Mo_above_the_undisturbed_layer's_highest_heavy_atom_Å": -2.7, "bonded_neighbours_Å": {"Mo74": "H142 1.82, C136 2.29, 11 Mo at 2.74 to 3.24", "C136": "C137 1.44, C135 1.44, Mo131 2.17, Mo74 2.29", "H142": "Mo74 1.82"}, "bader_charges_e": {"Mo74": 0.29, "C136": -0.38, "H142": -0.17}, "work_function_eV": 2.84, "dipole_e_Å": 1.71}, {"state": "the products on the surface", "energy_eV": -3.64, "lengths_Å": {"C136–H142": 3.29, "H142–Mo74": 3.08, "C136–Mo74": 2.22}, "height_of_its_Mo_above_the_undisturbed_layer's_highest_heavy_atom_Å": -2.7, "bonded_neighbours_Å": {"Mo74": "C136 2.22, 11 Mo at 2.74 to 3.24", "C136": "C135 1.44, C137 1.44, Mo131 2.22, Mo74 2.22", "H142": "Mo88 1.91, Mo85 2.01, Mo79 2.05"}, "bader_charges_e": {"Mo74": 0.34, "C136": -0.43, "H142": -0.48}, "work_function_eV": 2.87, "dipole_e_Å": 1.68}], "positions_Å": {"the reaction's top": "Mo68 4.21 11.30 12.63; Mo69 3.83 8.65 12.70; Mo74 0.74 5.45 12.78; Mo87 6.47 9.16 12.62; Mo131 2.25 7.05 14.68; C132 1.16 5.43 17.44; C133 0.28 6.41 17.87; C134 -0.44 7.12 16.91; C135 -0.28 6.85 15.56; C136 0.53 5.77 15.04; C137 1.32 5.14 16.08; H138 1.77 4.89 18.16; H139 0.16 6.62 18.93; H140 -1.12 7.92 17.21; H141 -0.90 7.42 14.87; H142 -0.31 4.92 14.18; H143 1.99 4.34 15.81; C144 3.94 9.83 14.59; C145 5.00 8.81 14.57; C146 4.65 7.54 15.23; C147 3.75 7.52 16.34; C148 2.74 8.50 16.36; C149 2.70 9.42 15.28; H150 4.28 10.88 14.76; H151 6.04 9.18 14.75; H152 5.40 6.75 15.18; H153 3.80 6.74 17.09; H154 1.96 8.49 17.12; H155 1.87 10.12 15.25"}}], "not_searched": ["No further reaction was searched, since in the learned potential the precursor reacts freely with the face itself."], "rates": {"celsius": [150, 250, 350], "gas_pressure_Pa": 10, "log10_collisions_with_a_site_per_second": [4.2, 4.2, 4.1], "the_whole_molecule": {"vibrations": "estimated", "entropy_of_adsorption_J_per_mol_K_at_250_C_and_1_bar": -169, "desorption": {"log10_prefactor_per_second_at_250_C": 16.7, "arrhenius_activation_energy_eV_at_250_C": {"r²SCAN+rVV10": 3.13, "rev-vdW-DF2": 2.81, "optB88-vdW": 2.79}, "log10_rate_constant_per_second": {"r²SCAN+rVV10": [-20.6, -13.4, -8.6], "rev-vdW-DF2": [-16.7, -10.3, -6.0], "optB88-vdW": [-16.5, -10.1, -5.8], "spread": [4.1, 3.3, 2.8]}}, "log10_share_of_sites_taken_if_it_did_not_react": {"r²SCAN+rVV10": [0.0, 0.0, 0.0], "rev-vdW-DF2": [0.0, 0.0, 0.0], "optB88-vdW": [0.0, 0.0, 0.0], "spread": [0.0, 0.0, 0.0]}}, "reactions": [{"equation": "Mo(C₆H₆)₂ → C₁₂H₁₁Mo* + H*, by C–H scission", "vibrations": "estimated", "over_its_transition_state_from_the_bound_molecule": {"log10_prefactor_per_second_at_250_C": 13.0, "arrhenius_activation_energy_eV_at_250_C": {"r²SCAN+rVV10": 0.0, "rev-vdW-DF2": 0.01, "optB88-vdW": 0.04}, "log10_rate_constant_per_second": {"r²SCAN+rVV10": [12.9, 12.9, 12.9], "rev-vdW-DF2": [12.9, 12.9, 12.9], "optB88-vdW": [12.5, 12.6, 12.7], "spread": [0.4, 0.3, 0.2]}}, "log10_reverse_rate_constant_per_second": {"r²SCAN+rVV10": [5.0, 6.4, 7.4], "rev-vdW-DF2": [5.6, 7.0, 7.9], "optB88-vdW": [5.2, 6.6, 7.6], "spread": [0.6, 0.6, 0.5]}, "log10_chance_that_a_colliding_molecule_reacts_before_it_leaves": {"r²SCAN+rVV10": [0.0, 0.0, 0.0], "rev-vdW-DF2": [0.0, 0.0, 0.0], "optB88-vdW": [0.0, 0.0, 0.0], "spread": [0.0, 0.0, 0.0]}, "log10_rate_per_site_per_second": {"r²SCAN+rVV10": [4.2, 4.2, 4.1], "rev-vdW-DF2": [4.2, 4.2, 4.1], "optB88-vdW": [4.2, 4.2, 4.1], "spread": [0.0, 0.0, 0.0]}}]}, "notes_on_the_results": {"doubts": ["The relaxation of the free precursor ran out of steps, with a largest force of 0.07 eV/Å."]}}, "run_times": ["annealing of the layer with the learned potential PET-MAD and D3(BJ), 2 runs (130 to 151 atoms): 316 to 1,218 s each on 16 vCPUs (AMD EPYC, Intel Xeon).", "search for the precursor's poses on the layer with the learned potential PET-MAD and D3(BJ), 2 runs (155 to 176 atoms): 585 to 743 s each on 16 vCPUs (Intel Xeon).", "search for the precursor's reaction in the layer with the learned potential PET-MAD and D3(BJ), 2 runs (155 to 176 atoms): 2,217 to 3,318 s each on 16 vCPUs (Intel Xeon).", "r²SCAN+rVV10 relaxation of a molecule in the DFT code, with the learned potential PET-MAD choosing the steps, 2 runs (25 atoms): 239 to 313 s each on 8 vCPUs (AMD EPYC).", "r²SCAN+rVV10 single point of a molecule in the DFT code, with a search for lower electronic states (25 atoms): 44 s on 8 vCPUs (AMD EPYC).", "r²SCAN+rVV10 relaxation, with the learned potential PET-MAD choosing the steps, 13 runs (130 to 176 atoms): 84 to 2,103 s each on 16 vCPUs (AMD EPYC, Intel Xeon).", "anneals by molecular dynamics, and relaxations with a learned potential, and not DFT, 5 runs (155 to 176 atoms): 70 to 165 s each on one shared H100.", "r²SCAN+rVV10 single point, with a search for lower electronic states, 8 runs (130 to 176 atoms): 869 to 2,388 s each on 16 vCPUs (AMD EPYC, Intel Xeon).", "r²SCAN+rVV10 search for a saddle in the DFT code, with the learned potential PET-MAD choosing the steps, 4 runs (155 to 176 atoms): 508 to 3,857 s each on 16 vCPUs (AMD EPYC, Intel Xeon).", "rev-vdW-DF2 single point, with a search for lower electronic states, 8 runs (130 to 176 atoms): 435 to 2,058 s each on 16 vCPUs (AMD EPYC, Intel Xeon).", "optB88-vdW single point, with a search for lower electronic states, 8 runs (130 to 176 atoms): 408 to 3,976 s each on 16 vCPUs (AMD EPYC, Intel Xeon).", "rev-vdW-DF2 single point of a molecule in the DFT code, with a search for lower electronic states (25 atoms): 20 s on 8 vCPUs (AMD EPYC).", "optB88-vdW single point of a molecule in the DFT code, with a search for lower electronic states (25 atoms): 20 s on 8 vCPUs (AMD EPYC)."]}